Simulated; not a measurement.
{"formula": "TlGaF4", "space_group": "C2/c", "property": "Bader charges", "method": {"name": "r²SCAN, with Bader's analysis of the density", "program": "our DFT code", "known_error": "In our tests on over 100 crystals, our DFT code's and VASP's mean charges of an element differed by 0.01 e in the median, and by about 0.3 e at most, in perchlorates, where our DFT code's match a calculation with all the electrons."}, "notes": ["A Bader charge is not an oxidation state: in a salt it's usually smaller, and in an alloy it also counts how the atoms share the space.", "Our own script averages the atoms' charges, and gives any maximum of the density on a bond between two like atoms of a non-metal or metalloid to those atoms.", "The values leave out spin–orbit coupling.", "The remaining notes are on the crystal's structure and ground state.", "Without spin–orbit coupling, the gap in r²SCAN of a halide of Tl or Pb is typically about 10% too narrow.", "With spin–orbit coupling a gap in r²SCAN is usually too narrow, so it needn't be nearer the real one than the gap without."], "structure": {"cell": {"a": 13.716, "b": 5.214, "c": 5.244, "beta": 112.25}, "sites": [["Tl", "4e", 0, 0.2353, 0.25], ["Ga", "4c", 0.25, 0.25, 0], ["F", "8f", 0.1094, 0.3322, 0.8428], ["F", "8f", 0.22, 0.0548, 0.2732]], "relaxed_in": "r²SCAN", "starting_structure": "a calculated one, made by putting other elements into a structure from the Materials Project or the Crystallography Open Database and relaxing it with the learned potential PET-OMat"}, "values": {"mean_charges_e": {"Tl": 0.89, "Ga": 2.21, "F": -0.78}, "mean_basin_volumes_Å3": {"Tl": 26.8, "Ga": 6.5, "F": 13.4}}, "ground_state": {"method": "r²SCAN", "program": "our DFT code", "energy_above_hull_meV_per_atom": 0, "magnetic_order": "none"}, "run_times": {"this_property": ["Our DFT code, r²SCAN single point with Bader charges (12 atoms, 200 k-points): 9 s on 4 vCPUs (AMD EPYC)."]}}